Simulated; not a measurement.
{"material": "amorphous SiO₂/largely crystalline HfO₂ with an oxide layer of 75% Bi and 25% La", "family": "dipole layers between amorphous silica and largely crystalline hafnia", "design": {"dopant": "La", "codopant": "Bi", "share": 75}, "added_cations_1e14_per_cm2": {"Bi": 5.44, "La": 1.81}, "method": "Learned potentials made this structure. NEP89 quenched the two films, and PET-MAD relaxed them, and then, with every mass set to 25 u, melted the middle of the stack at 5000 K, held it at 3200 K for 4.5 ps, cooled it to 1400 K in 9 ps and then to 100 K, and relaxed it. r²SCAN at 500 eV (PAW, Γ point, dipole correction) then relaxed it for up to 12 steps, towards 0.12 eV/Å. Atoms tagged 0 stayed where the potentials put them, and those tagged 2 moved as one body. The undoped stacks' and crystalline oxides' values were calculated beforehand in the DFT code, with the same PAW files. A threshold shift is the vacuum step of a blank, which is the same stack with a layer of HfO₂, less this stack's.", "check_against_measurements": "This method missed its check: for six elements, differences between mean shifts were 0.32 V off, where 0.25 was allowed and predicting no change gives 0.44. That supports a large change's direction, and not its size. The other quantities are unchecked. No measured shift was compared for Bi.", "limits": "There is no silicon channel, gate metal or fixed charge, and the layer was put at the interface by hand. The potentials have no explicit long-range electrostatics. PET-MAD's energies favour large dipoles more than r²SCAN's do, so it probably exaggerates differences between layers. The slab's free faces can set its gap. The melt's height is fixed by an assumed volume for each oxide, which the added thickness mostly repeats.", "note": "This is one small glass. Its step scatters from glass to glass by 0.6 to 1.2 V, depending on the layer, so only the mean of many is a prediction. A state's shares are as the DFT code divides it among the atoms, and another division would give other shares.", "zero_of_the_shifts": "The blank only adds HfO₂ to HfO₂, which should shift nothing, yet its vacuum step lies 0.26 ± 0.05 V from that of the stack with no layer, for an unknown cause. So the zero of these shifts is unsure by about that much, and those from the blank were mostly more negative than the measured ones.", "threshold_shift_of_all_cells_V": {"mean": -0.705, "standard_error": 0.06, "cells": 126, "mean_from_the_stack_with_no_layer": -0.448}, "r2SCAN": {"vacuum_step_hafnia_less_silica_eV": -0.062, "slab_gap_eV": 2.77, "highest_filled_state_shares": {"O": 0.95, "Si": 0.0, "Hf": 0.05, "La": 0.0, "Bi": 0.0}, "lowest_empty_state_shares": {"O": 0.41, "Si": 0.01, "Hf": 0.03, "La": 0.02, "Bi": 0.55}, "threshold_shift_V": -1.792, "largest_force_left_eV_per_angstrom": 0.171, "dopants": {"Bi": {"effective_coordination_number": 3.53, "oxygen_bond_angstrom": 2.187, "share_of_its_oxygens_on_Si": 0.33, "share_of_its_oxygens_on_Hf": 0.5}, "La": {"effective_coordination_number": 4.47, "oxygen_bond_angstrom": 2.372, "share_of_its_oxygens_on_Si": 0.64, "share_of_its_oxygens_on_Hf": 0.09}}, "Si_O_Si_bridges": 44, "oxygens_on_one_Si": 8, "O_O_bonds": 0}, "structure_from_the_learned_potentials": {"cell_angstrom": [10.5, 10.5, 30.0], "elements": "O O O O O O O O O O Si O O Si O Si O Si Si Si O O Si O Si Si O O O O O O O O O Si Si Si Si O O O O Si Si Si Si O O O O O O Si O Si Si Si O Si Si O O O Si O O O O O O O Hf O O Hf O O O Hf Hf O Hf O Hf Hf Hf Hf O Hf O O Hf O O O Hf Hf Hf O O O O O O O O O O O O Hf Hf O Hf Hf O O O Hf O O Hf O O O O O Hf O O O O O O Hf O O Hf O O O O Hf O La O O Bi O O O O Bi O Bi O Bi La O Bi O Bi O", "tags": "00000010100110011001011100111000000101111111001101010010101110101011111111121122221111221121212211222221111222121122121111112121212212212211222211111111111111111111", "positions_angstrom": [[5.554, 1.892, 6.388], [6.562, 4.452, 5.88], [10.26, 9.547, 7.826], [0.335, 1.472, 8.944], [4.855, 10.169, 7.753], [3.696, 0.195, 5.412], [10.047, 7.244, 13.342], [0.95, 10.071, 5.499], [1.64, 8.454, 12.493], [6.982, 8.707, 7.854], [5.445, 3.518, 6.682], [0.315, 9.192, 14.744], [6.581, 1.81, 10.353], [2.313, 3.588, 6.316], [0.058, 5.784, 8.091], [3.513, 7.396, 9.858], [1.651, 5.082, 12.781], [0.138, 5.9, 6.477], [1.889, 1.726, 8.548], [2.529, 5.493, 14.111], [4.656, 7.613, 8.658], [2.129, 6.774, 9.273], [0.924, 8.0, 13.869], [8.174, 3.71, 9.533], [2.177, 0.62, 5.872], [10.296, 10.442, 9.154], [7.839, 3.081, 12.288], [2.175, 0.411, 11.975], [9.632, 10.381, 12.56], [8.821, 9.131, 5.795], [3.919, 3.954, 6.225], [5.776, 3.847, 8.272], [0.394, 7.495, 6.127], [2.238, 0.575, 7.481], [6.264, 9.827, 5.612], [5.998, 0.451, 11.019], [7.304, 8.705, 6.24], [3.179, 1.514, 11.341], [0.812, 5.863, 9.538], [8.438, 8.194, 11.586], [8.852, 10.395, 9.956], [6.338, 4.644, 10.645], [3.175, 8.901, 10.442], [1.448, 3.836, 11.762], [7.601, 5.665, 6.322], [6.919, 4.729, 9.076], [8.582, 9.86, 11.474], [0.239, 2.829, 12.077], [7.612, 5.646, 7.945], [4.148, 6.519, 11.003], [9.173, 5.46, 5.876], [8.396, 3.212, 17.025], [2.057, 3.175, 7.864], [10.387, 9.056, 6.283], [0.725, 9.622, 10.208], [5.102, 0.3, 6.268], [8.194, 4.293, 13.357], [5.566, 8.991, 8.618], [1.231, 4.466, 10.261], [1.91, 9.462, 11.279], [7.294, 3.183, 10.787], [7.103, 7.134, 5.786], [6.816, 4.656, 14.122], [1.957, 2.213, 5.45], [9.389, 6.877, 11.908], [1.336, 4.87, 5.966], [5.817, 9.655, 10.068], [8.438, 5.611, 12.341], [2.873, 2.989, 11.904], [10.293, 6.584, 10.623], [2.951, 1.552, 9.746], [4.648, 0.952, 11.741], [4.758, 3.1, 19.16], [8.432, 0.816, 14.985], [8.316, 7.033, 20.845], [1.366, 7.267, 23.056], [4.935, 7.009, 20.945], [3.088, 1.696, 18.954], [8.365, 5.902, 24.531], [10.116, 4.602, 24.16], [4.868, 2.018, 23.058], [4.868, 5.899, 24.528], [10.11, 5.689, 20.426], [8.288, 1.762, 20.903], [1.374, 2.955, 19.207], [1.508, 8.238, 19.182], [6.614, 9.851, 24.158], [6.618, 4.606, 24.158], [10.112, 7.029, 18.948], [6.648, 0.339, 20.39], [6.614, 8.378, 22.766], [1.426, 9.732, 20.652], [1.365, 2.016, 23.06], [1.371, 6.973, 20.914], [1.364, 8.707, 24.581], [8.364, 0.649, 24.535], [4.893, 8.266, 19.378], [10.154, 0.367, 20.504], [10.114, 9.853, 24.158], [3.117, 3.128, 22.774], [10.116, 3.128, 22.772], [8.363, 8.708, 24.578], [4.869, 3.458, 24.585], [6.587, 6.904, 18.815], [3.201, 6.955, 18.989], [4.826, 4.522, 20.665], [10.084, 4.303, 18.735], [4.862, 0.649, 24.53], [10.116, 8.378, 22.768], [3.116, 8.379, 22.768], [10.169, 9.529, 18.958], [8.365, 7.266, 23.053], [3.058, 5.578, 20.448], [9.352, 3.72, 14.303], [4.865, 7.267, 23.054], [3.117, 4.602, 24.16], [3.278, 9.452, 18.932], [1.366, 5.898, 24.529], [6.542, 9.404, 18.864], [6.623, 5.599, 20.414], [1.836, 6.902, 14.603], [4.978, 1.767, 20.768], [8.372, 8.3, 19.09], [1.283, 4.468, 20.627], [8.366, 3.459, 24.585], [8.37, 9.719, 20.602], [10.113, 5.85, 22.573], [4.815, 2.998, 17.015], [8.366, 2.016, 23.06], [4.929, 9.724, 20.811], [1.365, 3.456, 24.588], [3.108, 0.6, 22.574], [8.411, 4.502, 20.67], [3.116, 5.851, 22.574], [10.111, 0.6, 22.575], [3.161, 0.338, 20.443], [4.865, 8.707, 24.582], [6.613, 0.601, 22.574], [8.402, 3.045, 19.252], [1.295, 2.727, 17.122], [1.363, 0.648, 24.532], [6.617, 5.85, 22.571], [6.618, 3.129, 22.771], [3.114, 9.854, 24.159], [6.596, 4.093, 18.964], [5.691, 6.369, 12.552], [2.264, 4.376, 15.25], [8.697, 8.948, 16.951], [6.473, 5.873, 15.996], [1.344, 8.481, 17.212], [6.467, 7.48, 14.606], [6.902, 1.553, 18.645], [10.093, 1.75, 19.042], [2.991, 2.55, 15.986], [7.124, 10.379, 12.046], [0.12, 10.048, 16.9], [3.064, 4.197, 18.895], [10.196, 1.584, 13.807], [8.33, 8.88, 14.755], [8.504, 6.123, 16.11], [6.962, 1.805, 16.461], [1.38, 1.744, 20.923], [10.012, 4.631, 16.507], [4.096, 5.672, 13.878]]}, "structure_after_r2SCAN": {"cell_angstrom": [10.5, 10.5, 30.0], "elements": "O O O O O O O O O O Si O O Si O Si O Si Si Si O O Si O Si Si O O O O O O O O O Si Si Si Si O O O O Si Si Si Si O O O O O O Si O Si Si Si O Si Si O O O Si O O O O O O O Hf O O Hf O O O Hf Hf O Hf O Hf Hf Hf Hf O Hf O O Hf O O O Hf Hf Hf O O O O O O O O O O O O Hf Hf O Hf Hf O O O Hf O O Hf O O O O O Hf O O O O O O Hf O O Hf O O O O Hf O La O O Bi O O O O Bi O Bi O Bi La O Bi O Bi O", "tags": "00000010100110011001011100111000000101111111001101010010101110101011111111121122221111221121212211222221111222121122121111112121212212212211222211111111111111111111", "positions_angstrom": [[5.554, 1.892, 6.388], [6.562, 4.452, 5.88], [10.26, 9.547, 7.826], [0.335, 1.472, 8.944], [4.855, 10.169, 7.753], [3.696, 0.195, 5.412], [10.109, 7.333, 13.278], [0.95, 10.071, 5.499], [1.766, 8.434, 12.487], [6.982, 8.707, 7.854], [5.445, 3.518, 6.682], [0.489, 9.18, 14.762], [6.596, 1.881, 10.436], [2.313, 3.588, 6.316], [0.058, 5.784, 8.091], [3.533, 7.434, 9.872], [1.785, 5.191, 12.62], [0.138, 5.9, 6.477], [1.889, 1.726, 8.548], [2.668, 5.499, 13.977], [4.656, 7.613, 8.658], [2.166, 6.801, 9.26], [1.014, 7.982, 13.85], [8.173, 3.729, 9.559], [2.177, 0.62, 5.872], [10.296, 10.442, 9.154], [7.836, 3.218, 12.362], [2.161, 0.428, 11.957], [9.651, 10.413, 12.582], [8.821, 9.131, 5.795], [3.919, 3.954, 6.225], [5.776, 3.847, 8.272], [0.394, 7.495, 6.127], [2.238, 0.575, 7.481], [6.264, 9.827, 5.612], [6.017, 0.485, 11.024], [7.304, 8.705, 6.24], [3.18, 1.517, 11.324], [0.844, 5.898, 9.516], [8.464, 8.246, 11.524], [8.859, 10.447, 9.954], [6.344, 4.707, 10.642], [3.173, 8.957, 10.382], [1.496, 3.902, 11.68], [7.601, 5.665, 6.322], [6.919, 4.729, 9.076], [8.61, 9.912, 11.481], [0.224, 2.969, 11.97], [7.612, 5.646, 7.945], [4.226, 6.638, 11.037], [9.173, 5.46, 5.876], [8.789, 3.714, 17.027], [2.057, 3.175, 7.864], [10.387, 9.056, 6.283], [0.71, 9.61, 10.219], [5.102, 0.3, 6.268], [8.305, 4.441, 13.381], [5.566, 8.991, 8.618], [1.288, 4.489, 10.168], [1.924, 9.47, 11.269], [7.304, 3.265, 10.855], [7.103, 7.134, 5.786], [7.016, 4.853, 14.268], [1.957, 2.213, 5.45], [9.428, 6.957, 11.866], [1.336, 4.87, 5.966], [5.845, 9.701, 10.046], [8.465, 5.709, 12.293], [2.876, 2.998, 11.851], [10.338, 6.627, 10.592], [2.962, 1.536, 9.726], [4.642, 0.942, 11.73], [5.331, 3.911, 19.172], [8.592, 1.158, 14.878], [8.826, 7.848, 20.817], [1.889, 8.096, 23.025], [5.452, 7.83, 20.908], [3.61, 2.503, 18.827], [8.888, 6.731, 24.501], [10.639, 5.431, 24.13], [5.391, 2.847, 23.028], [5.391, 6.728, 24.497], [10.606, 6.525, 20.393], [8.776, 2.576, 20.884], [1.867, 3.808, 19.212], [2.023, 9.057, 19.161], [7.137, 10.68, 24.127], [7.141, 5.435, 24.128], [10.624, 7.896, 18.954], [7.146, 1.145, 20.423], [7.137, 9.208, 22.735], [1.921, 10.556, 20.608], [1.888, 2.846, 23.029], [1.9, 7.803, 20.871], [1.887, 9.536, 24.55], [8.887, 1.478, 24.504], [5.404, 9.109, 19.355], [10.662, 1.178, 20.457], [10.637, 10.682, 24.128], [3.64, 3.957, 22.744], [10.639, 3.958, 22.742], [8.886, 9.537, 24.547], [5.392, 4.288, 24.554], [7.101, 7.779, 18.809], [3.728, 7.787, 18.977], [5.375, 5.334, 20.654], [10.522, 5.134, 18.64], [5.385, 1.478, 24.5], [10.639, 9.207, 22.738], [3.639, 9.209, 22.738], [10.69, 10.404, 18.824], [8.888, 8.096, 23.023], [3.597, 6.403, 20.422], [9.556, 3.939, 14.237], [5.388, 8.096, 23.023], [3.64, 5.431, 24.13], [3.787, 10.29, 18.896], [1.889, 6.727, 24.498], [7.035, 10.296, 18.822], [7.139, 6.448, 20.392], [1.823, 6.795, 14.596], [5.421, 2.591, 20.775], [8.86, 9.103, 19.059], [1.777, 5.322, 20.574], [8.89, 4.288, 24.554], [8.898, 10.539, 20.548], [10.636, 6.679, 22.542], [5.391, 3.64, 16.962], [8.889, 2.845, 23.03], [5.421, 10.539, 20.8], [1.888, 4.285, 24.558], [3.631, 1.43, 22.543], [8.914, 5.319, 20.644], [3.639, 6.68, 22.544], [10.634, 1.429, 22.545], [3.664, 1.176, 20.407], [5.388, 9.536, 24.551], [7.136, 1.43, 22.544], [8.874, 3.856, 19.252], [1.729, 3.542, 17.189], [1.886, 1.477, 24.502], [7.14, 6.68, 22.54], [7.141, 3.958, 22.741], [3.637, 10.683, 24.128], [7.107, 5.0, 18.872], [5.818, 6.566, 12.591], [2.583, 4.168, 14.861], [9.113, 9.504, 16.958], [6.791, 6.206, 16.056], [1.932, 9.172, 17.156], [6.678, 7.74, 14.56], [7.222, 2.452, 18.778], [10.582, 2.618, 19.082], [3.432, 2.828, 16.309], [7.137, 10.402, 12.046], [0.524, 10.517, 16.692], [3.619, 4.998, 18.89], [10.313, 1.776, 13.746], [8.539, 9.139, 14.786], [8.815, 6.592, 16.042], [7.281, 2.315, 16.587], [1.949, 2.566, 20.873], [10.368, 5.094, 16.387], [4.19, 5.94, 13.848]]}, "run_times": ["melt and quench of 2 cells with the learned potential PET-MAD, 64 runs (164 atoms): 2,636 to 8,797 s each on 4 vCPUs (AMD EPYC, Intel Xeon).", "r²SCAN relaxation, 127 runs (164 atoms): 116 to 1,249 s each on 16 vCPUs (AMD EPYC, Intel Xeon).", "HSE06 single point, 4 runs (164 atoms): 659 to 1,110 s each on 16 vCPUs (Intel Xeon)."]}